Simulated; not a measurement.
{"formula": "Pd5Cu5B2", "space_group": "F-43m", "property": "electric field gradients and quadrupole couplings", "method": {"name": "r²SCAN", "program": "our DFT code", "known_error": "In our tests on 74 crystals, 83 quadrupole couplings of various elements lay typically 10% from the measured ones, and within 25% four times in five, though small ones can be far off."}, "notes": ["The gradients are for atoms at rest. Vzz is the tensor's principal value of largest size. A coupling is the size of eQVzz/h, for the isotope's tabulated quadrupole moment Q (Stone, IAEA, INDC(NDS)-0833, 2021). A site's number counts its element's sites in the structure's order."], "caution": "Some of these results are doubtful; see the notes after them.", "structure": {"cell": {"a": 10.517}, "sites": [["Pd", "16e", 0.1549, 0.1549, 0.1549], ["Pd", "24f", 0.3055, 0, 0], ["Cu", "16e", 0.9167, 0.9167, 0.9167], ["Cu", "24g", 0.5763, 0.25, 0.25], ["B", "16e", 0.362, 0.362, 0.362]], "relaxed_in": "r²SCAN", "starting_structure": "a measured one from the Crystallography Open Database"}, "values": {"sites": {"Pd1": {"Vzz_1e21_V_per_m2": -5.25, "asymmetry": 0.0, "isotope": "105Pd", "quadrupole_coupling_size_MHz": 83.8, "highest_NQR_line_MHz": 25.1}, "Pd2": {"Vzz_1e21_V_per_m2": -3.82, "asymmetry": 0.17, "isotope": "105Pd", "quadrupole_coupling_size_MHz": 60.9, "highest_NQR_line_MHz": 18.2}, "Cu1": {"Vzz_1e21_V_per_m2": 1.82, "asymmetry": 0.0, "Vzz_axis": "along ⟨111⟩", "isotope": "63Cu", "quadrupole_coupling_size_MHz": 9.69, "highest_NQR_line_MHz": 4.85}, "Cu2": {"Vzz_1e21_V_per_m2": -1.03, "asymmetry": 0.07, "Vzz_axis": "along ⟨110⟩ (towards a neighbouring Cu)", "isotope": "63Cu", "quadrupole_coupling_size_MHz": 5.49, "highest_NQR_line_MHz": 2.75}, "B": {"Vzz_1e21_V_per_m2": -0.62, "asymmetry": 0.0, "isotope": "11B", "quadrupole_coupling_size_MHz": 0.61, "highest_NQR_line_MHz": 0.305}}}, "ground_state": {"method": "r²SCAN", "program": "our DFT code", "energy_above_hull_meV_per_atom": 27, "magnetic_order": "none"}, "notes_on_the_results": {"notes": ["By Löwdin's projections, Cu1's d orbitals hold 9.79 electrons, and dxy + dx²−y² − (dxz + dyz)/2 − dz² is 0.00, with z along the axis of Vzz; Cu2's d orbitals hold 9.79 electrons, and dxy + dx²−y² − (dxz + dyz)/2 − dz² is +0.01, with z along the axis of Vzz. These counts move charge from anions to cations, so they compare only between sites with like neighbours, and to about 0.03 electron. A positive imbalance makes Vzz more positive, but uneven p orbitals, which aren't counted, often outweigh it.", "The gradient at Pd1 and Pd2 is what is left of large parts that cancel. In our repeats of gradients over 0.3 × 10²¹ V/m² that passed our other checks, our DFT code's and VASP's sizes differed by over a quarter at 3 of 36 sites of Pd and 12 of 55 of Pt.", "At Pd1, Pd2 and B, a coarser mesh of k-points may change the gradient by up to a quarter, or by 0.04 × 10²¹ V/m² where it is small."]}, "run_times": {"this_property": ["Our DFT code, r²SCAN single point with electric field gradients (24 atoms, 9×9×9 k-mesh): 30 s on 16 vCPUs (AMD EPYC).", "Our DFT code, r²SCAN single point with electric field gradients (24 atoms, 7×7×7 k-mesh): 53 s on 4 vCPUs (AMD EPYC).", "Our DFT code, r²SCAN single point (24 atoms, 7×7×7 k-mesh): 75 s on 4 vCPUs (AMD EPYC).", "Together these used 17 vCPU-minutes."]}}